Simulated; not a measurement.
{"material": "amorphous SiO₂/largely crystalline HfO₂ with an oxide layer of 75% Ca and 25% Li", "family": "dipole layers between amorphous silica and largely crystalline hafnia", "design": {"dopant": "Ca", "codopant": "Li", "share": 25}, "added_cations_1e14_per_cm2": {"Ca": 5.44, "Li": 1.81}, "method": "Learned potentials made this structure. NEP89 quenched the two films, and PET-MAD relaxed them, and then, with every mass set to 25 u, melted the middle of the stack at 5000 K, held it at 3200 K for 4.5 ps, cooled it to 1400 K in 9 ps and then to 100 K, and relaxed it. r²SCAN at 500 eV (PAW, Γ point, dipole correction) then relaxed it for up to 12 steps, towards 0.12 eV/Å. Atoms tagged 0 stayed where the potentials put them, and those tagged 2 moved as one body. The undoped stacks' and crystalline oxides' values were calculated beforehand in the DFT code, with the same PAW files. A threshold shift is the vacuum step of a blank, which is the same stack with a layer of HfO₂, less this stack's.", "check_against_measurements": "This method missed its check: for six elements, differences between mean shifts were 0.32 V off, where 0.25 was allowed and predicting no change gives 0.44. That supports a large change's direction, and not its size. The other quantities are unchecked. No measured shift was compared for Ca. No measured shift was compared for Li.", "limits": "There is no silicon channel, gate metal or fixed charge, and the layer was put at the interface by hand. The potentials have no explicit long-range electrostatics. PET-MAD's energies favour large dipoles more than r²SCAN's do, so it probably exaggerates differences between layers. The slab's free faces can set its gap. The melt's height is fixed by an assumed volume for each oxide, which the added thickness mostly repeats.", "note": "This is one small glass. Its step scatters from glass to glass by 0.6 to 1.2 V, depending on the layer, so only the mean of many is a prediction. A state's shares are as the DFT code divides it among the atoms, and another division would give other shares.", "zero_of_the_shifts": "The blank only adds HfO₂ to HfO₂, which should shift nothing, yet its vacuum step lies 0.26 ± 0.05 V from that of the stack with no layer, for an unknown cause. So the zero of these shifts is unsure by about that much, and those from the blank were mostly more negative than the measured ones.", "threshold_shift_of_all_cells_V": {"mean": -0.834, "standard_error": 0.082, "cells": 124, "mean_from_the_stack_with_no_layer": -0.563}, "r2SCAN": {"vacuum_step_hafnia_less_silica_eV": -0.541, "slab_gap_eV": 4.166, "highest_filled_state_shares": {"O": 0.92, "Si": 0.0, "Hf": 0.04, "Ca": 0.04, "Li": 0.0}, "lowest_empty_state_shares": {"O": 0.6, "Si": 0.08, "Hf": 0.05, "Ca": 0.25, "Li": 0.02}, "threshold_shift_V": -1.076, "largest_force_left_eV_per_angstrom": 0.304, "dopants": {"Ca": {"effective_coordination_number": 4.15, "oxygen_bond_angstrom": 2.33, "share_of_its_oxygens_on_Si": 0.37, "share_of_its_oxygens_on_Hf": 0.63}, "Li": {"effective_coordination_number": 3.03, "oxygen_bond_angstrom": 1.949, "share_of_its_oxygens_on_Si": 0.83, "share_of_its_oxygens_on_Hf": 0.33}}, "Si_O_Si_bridges": 44, "oxygens_on_one_Si": 8, "O_O_bonds": 0}, "structure_from_the_learned_potentials": {"cell_angstrom": [10.5, 10.5, 28.0], "elements": "O O O O Si O Si O O O O O Si O O Si Si Si O Si Si O O O Si O Si O O Si O O O Si O O O O O Si Si O O Si O O O O O Si Si O O O O O O Si Si O Si O O O Si Si O O Si O O Si O O Hf Hf O O O O O O O O O Hf Hf O Hf O Hf Hf Hf Hf O O Hf O Hf O O O O O O O O Hf Hf O Hf Hf Hf O O O Hf O O O O O O Hf O Hf O O O O O O Hf Hf O O O Hf O O O O Hf Hf O Ca Ca O Li Ca O O O Li O Ca Ca Ca O", "tags": "101100001101111010111001000011101101111100010001011101000000111001010010112112121122211212111222212212111212222211222221211211111212212111122212111111111111111", "positions_angstrom": [[3.666, 8.466, 12.975], [8.443, 6.073, 7.637], [6.118, 3.968, 11.567], [5.168, 10.051, 11.639], [9.724, 2.888, 8.118], [2.887, 0.908, 7.822], [4.263, 3.494, 6.79], [10.034, 6.24, 5.627], [0.442, 9.063, 10.133], [2.638, 10.476, 11.669], [4.219, 4.968, 6.123], [8.789, 6.247, 10.19], [3.253, 1.888, 9.126], [3.54, 8.269, 10.226], [8.976, 8.083, 11.918], [7.697, 0.242, 5.648], [1.357, 0.536, 12.466], [8.454, 5.959, 6.003], [9.468, 1.829, 9.327], [3.841, 4.398, 14.095], [5.701, 5.532, 11.78], [3.634, 6.554, 7.985], [2.22, 6.694, 5.821], [8.956, 0.105, 11.171], [1.938, 1.7, 6.736], [7.77, 4.581, 5.413], [6.352, 8.117, 5.907], [4.83, 7.526, 5.763], [7.533, 4.066, 9.37], [5.731, 0.385, 10.357], [6.667, 1.683, 10.516], [3.028, 2.708, 6.034], [8.895, 8.8, 8.773], [8.643, 5.236, 8.993], [8.655, 2.882, 6.93], [8.609, 2.859, 11.521], [3.773, 5.438, 15.368], [2.592, 3.422, 17.088], [2.208, 2.618, 10.063], [9.492, 1.621, 10.926], [7.491, 9.409, 8.291], [9.236, 10.458, 5.204], [0.541, 7.594, 7.722], [9.882, 9.272, 11.394], [6.641, 9.567, 5.175], [3.904, 3.24, 8.382], [10.012, 4.357, 8.753], [6.586, 9.816, 9.536], [6.643, 8.289, 7.49], [3.625, 6.683, 9.693], [7.203, 3.176, 10.714], [5.043, 6.16, 10.422], [7.672, 0.173, 7.282], [7.112, 6.263, 12.202], [0.144, 10.117, 7.489], [0.609, 8.67, 5.32], [5.844, 3.1, 6.619], [0.024, 8.908, 8.57], [0.727, 7.261, 6.121], [7.322, 1.73, 5.096], [8.717, 6.458, 11.814], [0.409, 1.698, 11.758], [2.422, 5.749, 10.184], [1.306, 0.767, 5.564], [0.179, 10.134, 5.859], [3.728, 9.189, 11.572], [0.671, 2.4, 7.537], [9.864, 5.613, 12.506], [3.73, 6.478, 6.388], [7.495, 7.1, 5.361], [4.406, 0.955, 9.707], [7.357, 3.101, 6.002], [10.4, 3.714, 17.204], [3.288, 8.691, 15.513], [7.434, 7.113, 22.476], [1.214, 3.538, 18.791], [10.299, 5.302, 19.304], [8.582, 1.864, 22.904], [8.214, 10.497, 17.264], [8.908, 3.615, 21.091], [5.088, 1.871, 19.286], [10.287, 8.884, 19.043], [3.332, 5.36, 22.902], [0.934, 3.611, 20.898], [0.895, 8.863, 22.857], [1.256, 0.193, 18.689], [9.104, 1.91, 17.398], [8.583, 8.862, 22.904], [6.473, 3.634, 18.823], [6.183, 3.616, 20.892], [3.684, 8.688, 17.468], [3.902, 1.883, 17.692], [1.201, 7.009, 18.808], [7.434, 3.614, 22.478], [3.338, 8.867, 22.901], [6.142, 8.865, 22.846], [4.774, 8.866, 21.371], [2.384, 1.862, 19.124], [10.026, 8.864, 21.382], [3.337, 1.864, 22.9], [7.519, 8.793, 18.935], [3.653, 3.614, 21.083], [7.585, 1.88, 18.881], [4.635, 5.448, 13.01], [2.512, 6.976, 17.232], [3.658, 7.114, 21.091], [4.631, 3.017, 14.388], [4.773, 1.866, 21.371], [7.437, 0.112, 22.478], [0.893, 1.865, 22.859], [10.025, 1.865, 21.383], [2.187, 3.612, 22.481], [6.564, 0.106, 18.66], [8.823, 1.984, 15.393], [8.906, 7.117, 21.086], [6.137, 5.364, 22.848], [2.187, 7.114, 22.482], [6.184, 7.112, 20.89], [0.936, 7.116, 20.897], [7.587, 5.362, 19.152], [3.657, 0.116, 21.084], [10.43, 6.785, 17.251], [2.241, 8.822, 18.9], [2.192, 0.113, 22.483], [0.335, 0.815, 16.971], [6.416, 7.102, 18.759], [7.813, 3.737, 17.171], [10.314, 1.88, 19.236], [2.284, 4.144, 13.643], [0.89, 5.368, 22.85], [5.037, 5.324, 19.202], [8.58, 5.366, 22.901], [4.771, 5.363, 21.373], [3.817, 5.308, 17.437], [6.141, 1.866, 22.845], [5.047, 7.057, 17.283], [5.156, 3.59, 17.254], [9.02, 5.308, 17.72], [5.04, 8.994, 19.083], [8.91, 0.114, 21.092], [0.936, 0.113, 20.902], [6.185, 0.113, 20.892], [9.06, 8.62, 17.43], [10.021, 5.367, 21.377], [2.339, 5.243, 18.947], [1.177, 2.94, 15.333], [3.725, 10.417, 14.359], [9.994, 8.754, 15.676], [4.185, 7.252, 14.352], [6.546, 2.664, 15.522], [2.902, 0.17, 17.288], [5.486, 0.689, 16.95], [0.332, 9.739, 12.653], [2.317, 4.264, 9.047], [1.655, 0.993, 13.984], [1.232, 4.44, 11.652], [1.271, 7.475, 15.362], [9.972, 0.18, 14.834], [7.869, 6.953, 17.191]]}, "structure_after_r2SCAN": {"cell_angstrom": [10.5, 10.5, 28.0], "elements": "O O O O Si O Si O O O O O Si O O Si Si Si O Si Si O O O Si O Si O O Si O O O Si O O O O O Si Si O O Si O O O O O Si Si O O O O O O Si Si O Si O O O Si Si O O Si O O Si O O Hf Hf O O O O O O O O O Hf Hf O Hf O Hf Hf Hf Hf O O Hf O Hf O O O O O O O O Hf Hf O Hf Hf Hf O O O Hf O O O O O O Hf O Hf O O O O O O Hf Hf O O O Hf O O O O Hf Hf O Ca Ca O Li Ca O O O Li O Ca Ca Ca O", "tags": "101100001101111010111001000011101101111100010001011101000000111001010010112112121122211212111222212212111212222211222221211211111212212111122212111111111111111", "positions_angstrom": [[3.239, 8.451, 12.874], [8.443, 6.073, 7.637], [6.192, 4.058, 11.567], [5.122, 10.011, 11.658], [9.724, 2.888, 8.118], [2.887, 0.908, 7.822], [4.263, 3.494, 6.79], [10.034, 6.24, 5.627], [0.494, 9.088, 10.108], [2.67, 10.557, 11.336], [4.219, 4.968, 6.123], [8.907, 6.333, 10.125], [3.312, 1.85, 9.127], [3.619, 8.282, 10.184], [9.221, 8.121, 11.978], [7.697, 0.242, 5.648], [1.556, 0.732, 12.268], [8.454, 5.959, 6.003], [9.418, 1.834, 9.313], [4.061, 4.902, 14.01], [5.863, 5.658, 11.601], [3.634, 6.554, 7.985], [2.22, 6.694, 5.821], [9.037, 0.139, 11.224], [1.938, 1.7, 6.736], [7.77, 4.581, 5.413], [6.352, 8.117, 5.907], [4.83, 7.526, 5.763], [7.553, 4.097, 9.397], [5.75, 0.353, 10.401], [6.649, 1.675, 10.683], [3.028, 2.708, 6.034], [8.9, 8.806, 8.762], [8.672, 5.26, 8.998], [8.655, 2.882, 6.93], [8.629, 2.879, 11.527], [4.226, 6.114, 15.1], [3.096, 4.272, 16.816], [2.343, 2.59, 10.138], [9.52, 1.66, 10.912], [7.491, 9.409, 8.291], [9.236, 10.458, 5.204], [0.541, 7.594, 7.722], [10.044, 9.363, 11.436], [6.641, 9.567, 5.175], [3.904, 3.24, 8.382], [10.012, 4.357, 8.753], [6.652, 9.825, 9.58], [6.643, 8.289, 7.49], [3.729, 6.717, 9.662], [7.223, 3.179, 10.729], [5.234, 6.218, 10.208], [7.672, 0.173, 7.282], [7.254, 6.371, 12.08], [0.144, 10.117, 7.489], [0.609, 8.67, 5.32], [5.844, 3.1, 6.619], [0.024, 8.908, 8.57], [0.727, 7.261, 6.121], [7.322, 1.73, 5.096], [8.867, 6.527, 11.75], [0.452, 1.821, 11.668], [2.587, 5.756, 10.226], [1.306, 0.767, 5.564], [0.179, 10.134, 5.859], [3.633, 9.206, 11.547], [0.671, 2.4, 7.537], [9.931, 5.581, 12.425], [3.73, 6.478, 6.388], [7.495, 7.1, 5.361], [4.537, 0.955, 9.594], [7.357, 3.101, 6.002], [10.912, 4.52, 16.924], [4.292, 9.594, 15.079], [8.013, 7.945, 22.137], [1.769, 4.396, 18.476], [10.868, 6.116, 18.973], [9.161, 2.695, 22.565], [8.768, 11.306, 16.902], [9.487, 4.446, 20.752], [5.639, 2.707, 18.937], [10.863, 9.715, 18.733], [3.91, 6.191, 22.562], [1.513, 4.442, 20.559], [1.474, 9.694, 22.517], [1.821, 1.03, 18.338], [9.614, 2.729, 17.146], [9.162, 9.693, 22.565], [7.015, 4.468, 18.506], [6.762, 4.447, 20.552], [4.305, 9.527, 17.045], [4.456, 2.759, 17.326], [1.775, 7.914, 18.441], [8.013, 4.445, 22.138], [3.916, 9.698, 22.561], [6.72, 9.696, 22.506], [5.352, 9.697, 21.032], [2.95, 2.667, 18.766], [10.604, 9.695, 21.043], [3.916, 2.695, 22.561], [8.08, 9.614, 18.605], [4.232, 4.445, 20.744], [8.14, 2.689, 18.602], [4.772, 5.739, 12.758], [3.056, 7.885, 16.792], [4.237, 7.946, 20.752], [4.77, 3.467, 14.42], [5.352, 2.697, 21.031], [8.016, 0.944, 22.138], [1.472, 2.696, 22.52], [10.604, 2.696, 21.044], [2.766, 4.444, 22.142], [7.113, 0.933, 18.314], [9.35, 2.862, 15.116], [9.485, 7.948, 20.746], [6.716, 6.196, 22.509], [2.766, 7.945, 22.142], [6.763, 7.944, 20.55], [1.515, 7.948, 20.558], [8.156, 6.192, 18.834], [4.236, 0.948, 20.745], [10.959, 7.615, 16.961], [2.827, 9.717, 18.484], [2.771, 0.945, 22.143], [0.845, 1.637, 16.64], [6.988, 7.918, 18.423], [8.343, 4.541, 16.883], [10.879, 2.711, 18.903], [2.506, 4.63, 13.638], [1.468, 6.199, 22.51], [5.605, 6.146, 18.886], [9.158, 6.198, 22.561], [5.35, 6.195, 21.034], [4.34, 6.157, 17.142], [6.72, 2.698, 22.505], [5.597, 7.844, 16.966], [5.694, 4.466, 16.935], [9.582, 6.131, 17.411], [5.602, 9.86, 18.686], [9.489, 0.945, 20.752], [1.514, 0.944, 20.562], [6.764, 0.944, 20.552], [9.624, 9.408, 17.135], [10.6, 6.198, 21.037], [2.889, 6.147, 18.608], [1.494, 3.436, 15.205], [4.217, 11.632, 14.412], [10.545, 9.554, 15.398], [4.628, 7.866, 14.158], [7.076, 3.521, 15.233], [3.463, 1.057, 16.77], [6.091, 1.605, 16.593], [0.55, 9.932, 12.603], [2.485, 4.251, 9.156], [1.996, 1.358, 13.676], [1.368, 4.608, 11.708], [1.884, 8.446, 14.795], [10.148, 0.914, 14.567], [8.411, 7.762, 16.859]]}, "run_times": ["melt and quench of 2 cells with the learned potential PET-MAD, 64 runs (159 atoms): 1,928 to 5,851 s each on 4 vCPUs (AMD EPYC, Intel Xeon).", "r²SCAN relaxation, 124 runs (159 atoms): 124 to 1,254 s each on 16 vCPUs (AMD EPYC, Intel Xeon).", "HSE06 single point, 4 runs (159 atoms): 362 to 1,818 s each on 16 vCPUs (AMD EPYC, Intel Xeon)."]}